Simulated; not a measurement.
{"material": "amorphous Zn₅₀Ge₂₆Si₂₄ oxide", "nominal_atomic_percent": {"Ge": 10.4, "O": 60.0, "Si": 9.6, "Zn": 20.0}, "how_its_cells_were_made": "The learned potential PET-MAD-S 1.6 cooled 6 melts of about 100 atoms (starting temperature 3600 to 4100 K) at 80 to 89 K/ps, with its pressure corrected to DFT's, to 45% of their starting temperature, and then to 300 K in a few ps. VASP, in r²SCAN+rVV10 without spin, then relaxed each glass's atoms and volume at 0 K. Springs kept the hot anions from pairing. So fast a quench leaves more disorder than a real glass has, and the composition may really crystallise or unmix.", "cell": "Number 6 of 6. One cell's values scatter about the glass's.", "atoms_in_the_cell": {"Ge": 10, "O": 60, "Si": 10, "Zn": 20}, "structure": {"method": "A learned potential's quench, last relaxed in r²SCAN+rVV10 by our DFT code.", "cubic_cell_side_angstrom": 10.813, "positions_angstrom": {"Ge": [[4.83, 4.75, 2.77], [6.89, 2.58, 3.85], [10.07, 9.28, 0.8], [9.32, 3.45, 0.0], [6.94, 0.01, 4.79], [1.35, 3.19, 9.13], [3.4, 0.96, 1.34], [0.51, 5.45, 2.91], [5.09, 9.37, 8.99], [10.19, 4.09, 6.71]], "O": [[8.62, 4.74, 0.94], [2.0, 1.97, 1.68], [4.06, 6.27, 8.38], [3.1, 10.36, 6.3], [2.76, 3.99, 9.79], [8.3, 3.54, 4.17], [4.11, 0.1, 2.69], [3.22, 10.45, 0.22], [5.58, 4.51, 1.19], [8.19, 10.37, 5.96], [0.29, 3.32, 10.57], [1.44, 6.47, 3.95], [1.78, 1.55, 8.73], [7.3, 5.97, 3.12], [0.39, 3.73, 3.17], [3.46, 5.16, 5.62], [0.75, 4.21, 7.82], [5.88, 9.48, 4.66], [7.91, 0.84, 3.56], [0.7, 9.76, 8.4], [3.53, 7.82, 5.12], [5.82, 6.56, 5.65], [10.06, 2.41, 6.22], [6.05, 8.61, 2.13], [6.37, 4.9, 8.4], [1.96, 6.88, 9.96], [5.94, 8.81, 10.43], [6.53, 2.23, 2.07], [9.65, 8.67, 9.98], [8.89, 3.81, 9.18], [5.52, 3.76, 4.08], [0.24, 10.7, 0.41], [0.03, 0.94, 3.57], [10.6, 5.23, 5.47], [4.36, 2.23, 0.6], [3.41, 8.76, 8.92], [0.4, 7.95, 1.1], [9.21, 2.06, 1.05], [7.34, 2.5, 7.54], [7.98, 7.28, 0.92], [3.22, 4.14, 2.58], [4.61, 6.35, 3.41], [9.91, 9.5, 2.62], [4.38, 2.76, 7.54], [10.54, 9.5, 5.22], [1.31, 5.59, 1.29], [8.4, 7.77, 5.03], [4.9, 0.23, 8.63], [1.7, 9.78, 3.6], [2.97, 7.71, 1.53], [8.11, 9.85, 0.85], [2.9, 2.04, 5.02], [8.56, 4.79, 6.94], [9.44, 8.56, 7.38], [6.64, 2.67, 10.26], [6.1, 1.53, 5.12], [9.1, 0.11, 8.66], [5.82, 8.57, 7.61], [9.74, 6.18, 2.8], [1.84, 7.33, 7.31]], "Si": [[9.09, 8.95, 5.87], [8.36, 6.02, 1.89], [5.81, 2.93, 0.77], [7.66, 4.0, 8.09], [9.9, 9.53, 8.64], [0.11, 10.13, 3.71], [2.81, 7.25, 8.62], [1.69, 7.11, 0.71], [7.03, 8.62, 0.85], [4.33, 6.4, 5.05]], "Zn": [[5.92, 6.62, 7.6], [6.62, 7.7, 3.93], [1.6, 6.01, 5.88], [4.63, 9.12, 6.12], [5.89, 1.85, 8.63], [8.85, 1.26, 7.25], [0.16, 1.41, 1.57], [1.6, 9.24, 6.8], [4.26, 9.16, 1.53], [4.27, 3.25, 5.65], [2.45, 8.01, 3.43], [2.09, 2.88, 3.6], [2.42, 3.9, 0.85], [3.07, 0.23, 4.4], [8.65, 5.72, 4.74], [7.89, 0.77, 1.59], [3.27, 1.13, 7.45], [9.9, 2.48, 4.21], [1.65, 10.65, 9.84], [4.28, 4.37, 8.57]]}}, "density": {"method": "The volume that VASP's r²SCAN+rVV10 gave after the learned potential's quench.", "known_error": "It was 4% from the measured density (root mean square) in 45 oxide glasses and dense films.", "g_per_cm3": 4.3}, "thermal_conductivity": {"method": "Calculated by the harmonic theory of Allen and Feldman, in r²SCAN+rVV10 without spin, by our plane-wave PAW DFT code. That relaxed the cell's atoms again at its volume, to 0.003 eV/Å, and found its force constants by perturbation theory, at 500 eV and Γ. They were interpolated to 4×4×4 wavevectors, with the long-ranged forces of the Born charges. A mode's diffusivity sums its couplings to the others by the heat flux, and we gave that sum's delta function a Gaussian's standard deviation of 1.1 meV, which is four spacings of the lower half of the modes. The modes have Bose–Einstein statistics, and the structure is frozen at every temperature. Anharmonicity, the long free paths of sound waves, any electrons' heat and a film's interfaces are left out.", "known_error": "It usually reads low, and it failed its check on films. For about 55 bulk oxide glasses at room temperature, it gave a median 0.8 of the measured value, and 0.65 to 1.1 for eight in ten. About a quarter of those were measured as diffusivities, which we multiplied by our own heat capacities. For 19 oxide and nitride films the median was 0.8 too, but that range was 0.5 to 1.6, and it predicted the changes between one laboratory's films no better than assuming none. In–Zn and In–Ga–Zn oxides read 0.45 to 0.75, and no oxide of Hf or Zr could be checked. Other temperatures are nearly unchecked, and the cold values can be much lower still, as Si₃N₄'s was at 100 K.", "at_300_k_w_per_m_k": 0.707, "along_x_y_and_z_at_300_k_w_per_m_k": [0.664, 0.671, 0.786], "by_temperature_w_per_m_k": {"100 K": 0.426, "150 K": 0.546, "200 K": 0.621, "250 K": 0.672, "300 K": 0.707, "400 K": 0.753, "500 K": 0.78, "600 K": 0.796}}, "dielectric_response": {"method": "Perturbation theory in r²SCAN+rVV10 by our DFT code, on a shifted 2×2×2 mesh, with the ions' part from the harmonic modes at Γ. One soft mode can dominate that part in a cell.", "known_error": "These weren't themselves checked against measurements. In 356 oxide cells both constants were a median 2% above those of a method in VASP, whose static constant erred by about 25% against measured oxides. That one was 1.6 to 1.8 times too high for five of nine films with much La or Zr, and only 0.4 to 0.6 of the four highest measured constants, those of Nb₂O₅, SrTa₂O₆, LaLuO₃ and a bismuth borate.", "electronic_dielectric_constant": 3.14, "static_dielectric_constant": 9.24, "mean_born_charges_e": {"Ge": 3.33, "O": -1.81, "Si": 3.28, "Zn": 2.14}}, "run_times": ["r²SCAN+rVV10 relaxation, perturbation theory with a field and Allen–Feldman sums in our DFT code (100 atoms): 409 s on 16 vCPUs (AMD EPYC)."]}